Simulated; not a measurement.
{"material": "amorphous SiO₂/largely crystalline HfO₂ with an oxide layer of 50% Lu and 50% Pm", "family": "dipole layers between amorphous silica and largely crystalline hafnia", "design": {"dopant": "Lu", "codopant": "Pm", "share": 50}, "added_cations_1e14_per_cm2": {"Lu": 3.63, "Pm": 3.63}, "method": "Learned potentials made this structure. NEP89 quenched the two films, and PET-MAD relaxed them, and then, with every mass set to 25 u, melted the middle of the stack at 5000 K, held it at 3200 K for 4.5 ps, cooled it to 1400 K in 9 ps and then to 100 K, and relaxed it. r²SCAN in our DFT code at 500 eV (PAW, Γ point, dipole correction) then relaxed it for up to 12 steps, towards 0.12 eV/Å. Atoms tagged 0 stayed where the potentials put them, and those tagged 2 moved as one body. The undoped stacks' and crystalline oxides' values were calculated beforehand in our DFT code, with the same PAW files. A threshold shift is the vacuum step of a blank, which is the same stack with a layer of HfO₂, less this stack's. The learned potential is poor for open 4f shells, so it melted La in place of Pm, and only the DFT relaxation tells the two apart. There Pm is trivalent, with its 4f electrons held in the core, so their levels are left out of the gap.", "check_against_measurements": "This method missed its check: for six elements, differences between mean shifts were 0.32 V off, where 0.25 was allowed and predicting no change gives 0.44. That supports a large change's direction, and not its size. The other quantities are unchecked. No measured shift was compared for Lu. No measured shift was compared for Pm.", "limits": "There is no silicon channel, gate metal or fixed charge, and the layer was put at the interface by hand. The potentials have no explicit long-range electrostatics. PET-MAD's energies favour large dipoles more than r²SCAN's do, so it probably exaggerates differences between layers. The slab's free faces can set its gap. The melt's height is fixed by an assumed volume for each oxide, which the added thickness mostly repeats.", "note": "This is one small glass. Its step scatters from glass to glass by 0.6 to 1.2 V, depending on the layer, so only the mean of many is a prediction. A state's shares are as our DFT code divides it among the atoms, and another division would give other shares.", "caution": "Some of these results are doubtful; see the notes after them.", "zero_of_the_shifts": "The blank only adds HfO₂ to HfO₂, which should shift nothing, yet its vacuum step lies 0.26 ± 0.05 V from that of the stack with no layer, for an unknown cause. So the zero of these shifts is unsure by about that much, and those from the blank were mostly more negative than the measured ones.", "threshold_shift_of_all_cells_V": {"mean": -0.48, "standard_error": 0.073, "cells": 127, "mean_from_the_stack_with_no_layer": -0.215}, "r2SCAN": {"vacuum_step_hafnia_less_silica_eV": -1.94, "slab_gap_eV": 3.768, "highest_filled_state_shares": {"O": 0.92, "Si": 0.04, "Hf": 0.0, "Lu": 0.03, "Pm": 0.0}, "lowest_empty_state_shares": {"O": 0.39, "Si": 0.0, "Hf": 0.61, "Lu": 0.0, "Pm": 0.0}, "threshold_shift_V": 0.512, "largest_force_left_eV_per_angstrom": 0.113, "dopants": {"Lu": {"effective_coordination_number": 4.92, "oxygen_bond_angstrom": 2.155, "share_of_its_oxygens_on_Si": 0.57, "share_of_its_oxygens_on_Hf": 0.43}, "Pm": {"effective_coordination_number": 5.59, "oxygen_bond_angstrom": 2.384, "share_of_its_oxygens_on_Si": 0.35, "share_of_its_oxygens_on_Hf": 0.82}}, "Si_O_Si_bridges": 39, "oxygens_on_one_Si": 18, "O_O_bonds": 0}, "structure_from_the_learned_potentials": {"cell_angstrom": [10.5, 10.5, 29.0], "elements": "O Si Si Si O O O Si O O O Si Si O Si O Si Si Si O Si O O Si O O O Si Si O O O O O Si O O Si O O Si O O O O Si O O Si O O O O Si O Si O O O Si Si O O Si O O O O O O O O O O O O O O O Hf O O O Hf O O O Hf O O Hf O Hf O O O O Hf O O O Hf O O Hf O O Hf Hf Hf O O O Hf O Hf O O O O O Hf Hf Hf Hf O O O Hf Hf O O Hf O O O Hf Hf Hf O Hf O O O Lu Lu Pm O O Lu O Lu O O O O O O Pm O Pm O Pm O", "tags": "00111100000110111001000110100110001110100111110011010100111110001101111012212111111212121221211121122221122121122121221212122111122212221121222111111111111111111111", "positions_angstrom": [[3.377, 3.662, 5.762], [4.443, 4.417, 6.746], [7.247, 6.686, 8.868], [4.002, 0.319, 12.139], [6.547, 4.621, 12.68], [9.238, 7.025, 11.455], [4.053, 10.207, 8.211], [3.452, 9.07, 7.208], [10.32, 10.194, 5.576], [0.429, 7.787, 6.859], [9.6, 4.135, 7.074], [9.411, 7.615, 12.988], [5.145, 0.165, 9.26], [0.727, 4.237, 5.119], [3.756, 5.054, 15.675], [3.976, 9.64, 13.181], [0.37, 7.089, 11.187], [1.226, 7.245, 8.208], [0.24, 4.218, 8.192], [9.248, 4.227, 12.307], [5.361, 7.169, 6.691], [0.87, 9.965, 8.031], [9.397, 2.346, 5.085], [6.682, 4.548, 11.083], [0.846, 1.239, 9.823], [4.699, 8.564, 6.304], [5.339, 1.796, 9.29], [9.644, 3.925, 5.487], [10.428, 0.563, 8.706], [9.027, 6.475, 14.086], [9.115, 10.378, 9.26], [4.219, 6.012, 6.624], [7.773, 5.666, 7.718], [6.551, 6.678, 5.699], [1.79, 1.936, 10.908], [2.445, 0.879, 11.945], [10.078, 3.761, 9.612], [0.819, 9.331, 6.531], [5.057, 5.042, 16.703], [2.749, 7.837, 8.046], [1.814, 3.294, 5.965], [8.197, 7.954, 9.155], [10.019, 9.33, 16.311], [7.517, 9.728, 11.191], [5.158, 3.988, 10.703], [1.379, 4.461, 12.518], [6.019, 4.172, 6.354], [0.948, 5.666, 8.304], [7.858, 9.46, 9.667], [6.574, 10.069, 8.836], [9.992, 1.498, 7.453], [9.249, 1.672, 11.466], [1.41, 1.772, 5.555], [4.403, 3.103, 9.572], [2.364, 9.515, 6.08], [7.235, 5.285, 6.209], [2.936, 4.228, 12.616], [2.98, 2.663, 10.124], [0.766, 7.704, 9.742], [9.352, 3.224, 11.033], [7.145, 1.483, 15.13], [4.112, 3.984, 8.271], [5.928, 7.349, 8.219], [10.37, 1.303, 5.871], [6.928, 5.888, 10.228], [0.892, 3.048, 11.72], [1.483, 3.366, 7.563], [0.53, 7.989, 12.607], [4.627, 10.25, 10.725], [7.113, 3.109, 15.488], [4.011, 6.016, 14.456], [8.346, 4.826, 5.092], [8.136, 0.436, 15.873], [3.518, 5.446, 22.097], [0.017, 0.196, 22.094], [8.681, 9.249, 19.951], [7.017, 7.974, 21.907], [7.106, 6.346, 18.287], [3.865, 2.037, 17.757], [3.661, 8.318, 19.785], [2.507, 8.484, 15.965], [3.335, 4.562, 19.276], [0.068, 6.857, 18.196], [0.018, 3.972, 23.483], [3.02, 9.636, 18.483], [8.766, 2.679, 23.854], [8.573, 3.799, 19.377], [1.768, 1.309, 22.377], [1.1, 5.679, 11.462], [5.267, 7.931, 23.863], [3.518, 3.971, 23.48], [5.428, 9.202, 19.648], [5.269, 1.308, 22.377], [0.548, 4.329, 18.695], [1.798, 7.077, 20.175], [5.674, 8.527, 15.653], [3.516, 2.72, 21.894], [7.128, 8.061, 19.671], [7.337, 8.982, 17.827], [1.772, 5.119, 23.914], [3.518, 0.193, 22.091], [8.768, 6.564, 22.394], [1.767, 2.678, 23.848], [6.842, 1.442, 18.017], [3.574, 2.59, 19.662], [8.768, 10.375, 23.911], [0.018, 5.448, 22.101], [9.032, 5.426, 18.297], [0.017, 9.228, 23.49], [1.894, 5.843, 18.43], [0.4, 9.668, 18.767], [5.268, 2.678, 23.849], [0.01, 2.724, 21.896], [9.159, 4.393, 14.305], [5.268, 5.118, 23.913], [10.359, 8.133, 19.834], [0.009, 7.975, 21.908], [8.765, 7.932, 23.869], [5.306, 6.748, 20.307], [7.016, 2.722, 21.894], [5.793, 3.71, 18.782], [8.767, 1.312, 22.38], [7.06, 2.401, 19.728], [5.27, 6.56, 22.39], [7.019, 3.971, 23.482], [3.688, 6.965, 18.261], [8.796, 1.397, 20.21], [9.843, 2.575, 14.862], [5.2, 5.614, 18.662], [3.518, 9.227, 23.486], [7.02, 5.447, 22.099], [1.769, 10.374, 23.908], [10.393, 2.616, 19.648], [5.267, 10.374, 23.909], [1.765, 7.932, 23.861], [8.77, 5.12, 23.915], [5.45, 2.906, 16.784], [1.412, 9.725, 16.942], [7.018, 9.226, 23.489], [1.775, 1.853, 20.15], [1.768, 6.561, 22.391], [7.019, 0.194, 22.094], [3.516, 7.972, 21.906], [10.333, 1.76, 17.903], [4.737, 3.603, 13.175], [8.909, 0.045, 17.988], [5.194, 10.068, 17.35], [2.382, 5.173, 16.553], [0.709, 4.606, 14.003], [7.168, 1.226, 11.603], [4.986, 1.607, 12.44], [3.94, 8.137, 14.565], [8.822, 6.682, 20.198], [5.584, 1.19, 15.605], [1.452, 0.773, 15.706], [5.221, 1.596, 20.302], [9.133, 5.011, 16.394], [8.722, 8.912, 13.637], [1.12, 2.935, 16.214], [3.96, 3.458, 15.264], [7.93, 8.055, 15.75], [7.567, 1.296, 13.602], [9.948, 0.373, 14.146], [7.664, 3.334, 10.573]]}, "structure_after_r2SCAN": {"cell_angstrom": [10.5, 10.5, 29.0], "elements": "O Si Si Si O O O Si O O O Si Si O Si O Si Si Si O Si O O Si O O O Si Si O O O O O Si O O Si O O Si O O O O Si O O Si O O O O Si O Si O O O Si Si O O Si O O O O O O O O O O O O O O O Hf O O O Hf O O O Hf O O Hf O Hf O O O O Hf O O O Hf O O Hf O O Hf Hf Hf O O O Hf O Hf O O O O O Hf Hf Hf Hf O O O Hf Hf O O Hf O O O Hf Hf Hf O Hf O O O Lu Lu Pm O O Lu O Lu O O O O O O Pm O Pm O Pm O", "tags": "00111100000110111001000110100110001110100111110011010100111110001101111012212111111212121221211121122221122121122121221212122111122212221121222111111111111111111111", "positions_angstrom": [[3.377, 3.662, 5.762], [4.443, 4.417, 6.746], [7.272, 6.72, 8.84], [4.036, 0.378, 12.078], [6.608, 4.751, 12.644], [9.435, 7.228, 11.576], [4.053, 10.207, 8.211], [3.452, 9.07, 7.208], [10.32, 10.194, 5.576], [0.429, 7.787, 6.859], [9.6, 4.135, 7.074], [9.779, 7.9, 13.05], [5.151, 0.157, 9.257], [0.727, 4.237, 5.119], [4.304, 5.494, 15.544], [4.048, 9.823, 13.234], [0.551, 7.15, 11.195], [1.226, 7.245, 8.208], [0.24, 4.218, 8.192], [9.359, 4.392, 12.297], [5.361, 7.169, 6.691], [0.87, 9.965, 8.031], [9.397, 2.346, 5.085], [6.73, 4.631, 11.059], [0.884, 1.281, 9.795], [4.699, 8.564, 6.304], [5.368, 1.787, 9.268], [9.644, 3.925, 5.487], [10.428, 0.563, 8.706], [9.235, 6.872, 14.221], [9.114, 10.425, 9.32], [4.219, 6.012, 6.624], [7.773, 5.666, 7.718], [6.551, 6.678, 5.699], [1.817, 1.981, 10.896], [2.455, 0.907, 11.944], [10.135, 3.812, 9.637], [0.819, 9.331, 6.531], [5.632, 5.587, 16.549], [2.749, 7.837, 8.046], [1.814, 3.294, 5.965], [8.247, 7.973, 9.114], [10.637, 10.032, 16.267], [7.564, 9.684, 11.238], [5.239, 4.015, 10.658], [1.594, 4.586, 12.473], [6.019, 4.172, 6.354], [0.948, 5.666, 8.304], [7.887, 9.443, 9.702], [6.592, 10.054, 8.89], [9.992, 1.498, 7.453], [9.4, 1.795, 11.448], [1.41, 1.772, 5.555], [4.456, 3.11, 9.562], [2.364, 9.515, 6.08], [7.235, 5.285, 6.209], [3.133, 4.332, 12.726], [3.046, 2.676, 10.148], [0.803, 7.752, 9.721], [9.395, 3.348, 11.05], [7.635, 1.927, 15.008], [4.112, 3.984, 8.271], [5.928, 7.349, 8.219], [10.37, 1.303, 5.871], [7.0, 5.968, 10.23], [1.065, 3.135, 11.788], [1.483, 3.366, 7.563], [0.898, 8.009, 12.59], [4.565, 10.211, 10.687], [7.721, 3.582, 15.346], [4.442, 6.497, 14.356], [8.346, 4.826, 5.092], [8.602, 0.834, 15.712], [4.264, 6.101, 21.981], [0.762, 0.85, 21.978], [9.406, 9.852, 19.83], [7.762, 8.628, 21.791], [7.861, 6.962, 18.064], [4.648, 2.552, 17.76], [4.364, 8.911, 19.636], [2.861, 8.88, 16.053], [4.077, 5.192, 19.124], [0.746, 7.437, 18.069], [0.763, 4.627, 23.367], [3.79, 10.255, 18.334], [9.511, 3.334, 23.738], [9.32, 4.44, 19.349], [2.513, 1.964, 22.261], [1.279, 5.714, 11.339], [6.012, 8.586, 23.746], [4.264, 4.626, 23.364], [6.136, 9.791, 19.602], [6.014, 1.963, 22.261], [1.276, 4.954, 18.647], [2.526, 7.708, 20.04], [6.176, 9.172, 15.74], [4.261, 3.375, 21.777], [7.852, 8.661, 19.556], [7.994, 9.621, 17.768], [2.517, 5.774, 23.798], [4.263, 0.848, 21.975], [9.513, 7.219, 22.278], [2.512, 3.333, 23.731], [7.6, 2.039, 17.939], [4.29, 3.247, 19.584], [9.513, 11.03, 23.795], [0.764, 6.103, 21.985], [9.758, 5.984, 18.166], [0.762, 9.883, 23.373], [2.598, 6.456, 18.256], [1.134, 10.282, 18.699], [6.013, 3.332, 23.733], [0.755, 3.379, 21.78], [9.368, 4.71, 14.268], [6.013, 5.772, 23.796], [11.079, 8.719, 19.71], [0.754, 8.63, 21.792], [9.51, 8.587, 23.753], [6.062, 7.318, 20.163], [7.762, 3.376, 21.778], [6.568, 4.363, 18.63], [9.512, 1.966, 22.263], [7.801, 3.055, 19.624], [6.015, 7.215, 22.274], [7.764, 4.626, 23.366], [4.403, 7.568, 18.103], [9.527, 2.024, 20.103], [10.187, 2.9, 14.739], [5.936, 6.252, 18.469], [4.263, 9.882, 23.37], [7.765, 6.102, 21.983], [2.514, 11.029, 23.792], [11.129, 3.241, 19.544], [6.012, 11.028, 23.792], [2.51, 8.587, 23.745], [9.515, 5.774, 23.799], [6.088, 3.49, 16.714], [2.064, 10.405, 16.871], [7.763, 9.881, 23.372], [2.508, 2.476, 20.058], [2.513, 7.216, 22.275], [7.764, 0.848, 21.978], [4.261, 8.626, 21.789], [11.008, 2.384, 17.797], [4.939, 3.562, 13.119], [9.568, 0.663, 17.922], [5.943, 10.759, 17.422], [2.936, 5.598, 16.439], [0.916, 4.937, 13.917], [7.34, 1.243, 11.526], [5.084, 1.618, 12.29], [4.42, 8.553, 14.746], [9.526, 7.301, 20.099], [6.113, 1.744, 15.61], [2.01, 1.403, 15.529], [5.966, 2.271, 20.203], [9.909, 5.2, 16.393], [9.331, 9.347, 13.61], [1.415, 3.596, 16.008], [4.527, 3.896, 15.238], [8.381, 8.796, 15.664], [7.706, 1.69, 13.46], [10.575, 0.786, 14.207], [7.737, 3.422, 10.586]]}, "notes_on_the_results": {"known_limit": "Where our DFT code holds a lanthanide's 4f shell in the core, it uses pslibrary's PAW files with an added f projector. That projector was set by agreement with VASP, so a repeat in VASP isn't wholly independent. "}, "run_times": ["melt and quench of 2 cells with the learned potential PET-MAD, 64 runs (164 atoms): 2,799 to 5,466 s each on 4 vCPUs (AMD EPYC, Intel Xeon).", "r²SCAN relaxation in our DFT code, 128 runs (164 atoms): 192 to 1,588 s each on 16 vCPUs (AMD EPYC, Intel Xeon).", "HSE06 single point in our DFT code, 4 runs (164 atoms): 889 to 1,066 s each on 16 vCPUs (Intel Xeon)."]}